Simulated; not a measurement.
{"formula": "Ni5InSb", "space_group": "P4/mmm", "property": "optical response and colour of a metal", "method": {"name": "r²SCAN", "program": "dft", "known_error": "In our tests on 21 metals, its reflectance near 633 nm missed the measured one by 4 percentage points in the median, but by 19 to 28 in copper, TiN and AuAl₂, and in an earlier test by 38 in VN."}, "notes": ["The spectrum is that of independent particles, without local fields or spin–orbit coupling. The free electrons' damping isn't calculated, but taken as 0.1 eV. The transitions between bands are smeared by 0.1 eV, and their lifetimes, which would smooth peaks and dips, are left out.", "A reflectance is a flat surface's at normal incidence, and the colour is that of its mirror reflection in daylight. They and ε are means over polarisations. The film is free-standing and has that mean ε, and the sunlight is AM1.5G. The sphere is far smaller than the wavelength, and a value for a range is a mean over photon energy.", "The lowest plasmon is taken as the first energy at which ε₁ rises through zero with an ε₂ under 2, or under 5 if that zero is sharp. The strongest peak of energy loss can lie far higher. Over 8 eV ε₁ often grazes zero, so the plasmon can be many eV wide, and another zero could have counted. Its energy hasn't been tested against measurement."], "values": {"unscreened_plasma_energy_of_free_electrons_eV": 3.08, "least_unscreened_plasma_energy_over_polarisations_eV": 2.7, "polarisation_of_plasmon_and_onset": "along c", "lowest_plasmon_eV": 15.72, "interband_onset_eV": null, "reflectance_percent": {"450 nm": 52, "550 nm": 62, "633 nm": 67, "650 nm": 68}, "permittivity_at_633_nm": {"ε1": -12, "ε2": 17}, "interband_ε2": {"0.5 eV": 51, "0.75 eV": 114, "1 eV": 76, "1.25 eV": 49, "1.5 eV": 29, "2 eV": 16, "3 eV": 8.3, "5 eV": 7.0}, "plasmonic_quality_−ε1/ε2_at_633_nm": 0.7, "colour_CIELAB": {"L*": 83, "a*": 1, "b*": 9, "C*": 9}, "sunlight_absorbed_by_an_opaque_piece_percent": 33, "daylight_through_a_10_nm_film_percent": 30, "width_of_hyperbolic_range_eV": 0.0, "absorption_of_a_small_sphere_in_water_um2_per_um3": {"400 to 700 nm": 23, "700 to 1350 nm": 3.4}, "mean_interband_ε2_from_800_to_2500_nm": 70}, "structure": {"cell": {"a": 3.732, "c": 6.987}, "sites": [["Ni", "1a", 0, 0, 0], ["Ni", "4i", 0, 0.5, 0.2589], ["In", "1c", 0.5, 0.5, 0], ["Sb", "1b", 0, 0, 0.5]], "relaxed_in": "r²SCAN", "starting_structure": "a calculated one from the Open Quantum Materials Database"}, "ground_state": {"method": "r²SCAN", "program": "dft", "energy_above_hull_meV_per_atom": 94, "magnetic_order": "none"}, "notes_on_the_results": {"notes": ["The free electrons' plasma energy is 3.08 eV (2.7 across c and 3.7 along c). The plasmon is given for light polarised along c, where the crystal conducts best. That polarisation's ε₁ first rises through zero at 0.35 eV, but with an ε₂ of 43 that is too damped to count as a plasmon. The lowest zero that is sharp, or has little loss, is the plasmon at 15.72 eV.", "Up to 8 eV, the mean ε₂ of the transitions between bands has local peaks of 114 at 0.8 eV and 9.4 at 4.3 eV. For light polarised along c, the ε₂ of the transitions between bands is already over 1 at 0.3 eV, the lowest energy that is looked at, so no onset is given. A clear window, in which it stays under 1 just above the plasmon, is looked for only where the plasmon lies under 5 eV.", "At 633 nm, depending on the polarisation, it reflects 65% across c and 71% along c, a contrast of 6 points.", "The absorption of a small sphere of it in water has no strong, clear peak between 0.5 and 5 eV, but rises to 61 μm² per μm³ by 5 eV. The sphere's plasmon needs ε₁ near −3.5 and a small ε₂.", "From 3.46 eV to 4.38 eV, ε₁ is negative for one polarisation and positive for another, and that is the widest of several such stretches. But to count as hyperbolic it has to be larger in size than ε₂ in both, and no such range is 0.05 eV wide. Within that stretch it comes nearest at 3.60 eV, where ε is 0.89 + 6.9i across c and −1.0 + 8.2i along c."]}, "run_times": {"this_property": ["r²SCAN single point with independent-particle optics (7 atoms, 576 k-points, 117 bands, k·p interpolation between the k-points): 92 s on 4 vCPUs (Intel Xeon)."]}}